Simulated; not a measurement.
{"formula": "Ag2PbCl4", "space_group": "C2/m", "property": "Bader charges", "method": {"name": "r²SCAN+rVV10, with Bader's analysis of the density", "program": "our DFT code", "known_error": "In our tests on over 100 crystals, our DFT code's and VASP's mean charges of an element differed by 0.01 e in the median, and by about 0.3 e at most, in perchlorates, where our DFT code's match a calculation with all the electrons."}, "notes": ["A Bader charge is not an oxidation state: in a salt it's usually smaller, and in an alloy it also counts how the atoms share the space.", "Our own script averages the atoms' charges, and gives any maximum of the density on a bond between two like atoms of a non-metal or metalloid to those atoms.", "The values leave out spin–orbit coupling.", "The remaining notes are on the crystal's structure and ground state.", "r²SCAN+rVV10 puts Cu's and Ag's filled d levels too high, so such a compound's gap is typically 1 to 2 eV too narrow, and can close.", "With spin–orbit coupling a gap in r²SCAN+rVV10 is usually too narrow, so it needn't be nearer the real one than the gap without."], "structure": {"cell": {"a": 11.533, "b": 4.354, "c": 7.612, "beta": 102.88}, "sites": [["Ag", "4i", 0.3726, 0, 0.442], ["Pb", "2a", 0, 0, 0], ["Cl", "4i", 0.123, 0, 0.3772], ["Cl", "4i", 0.3675, 0, 0.1101]], "relaxed_in": "r²SCAN+rVV10", "starting_structure": "a calculated one from the Alexandria database"}, "values": {"mean_charges_e": {"Ag": 0.58, "Pb": 1.34, "Cl": -0.63}, "mean_basin_volumes_Å3": {"Ag": 21.2, "Pb": 24.3, "Cl": 29.5}}, "ground_state": {"method": "r²SCAN+rVV10", "program": "our DFT code", "energy_above_hull_meV_per_atom": 62, "magnetic_order": "none"}, "run_times": {"this_property": ["Our DFT code, r²SCAN+rVV10 single point with Bader charges (7 atoms, 225 k-points): 24 s on 4 vCPUs (Intel Xeon)."]}}